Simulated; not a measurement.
{"formula": "Ta2CoNi6", "space_group": "C2/m", "property": "electric field gradients and quadrupole couplings", "method": {"name": "r²SCAN", "program": "our DFT code", "known_error": "In our tests on 74 crystals, none a known magnet or with a U, 83 quadrupole couplings lay typically 10% from the measured ones, but small ones can be far off, and in four salts with nearly degenerate d orbitals Fe's Mössbauer splittings were mostly 1.6 to 3 times too large."}, "notes": ["The gradients are for atoms at rest. Vzz is the tensor's principal value of largest size. A coupling is the size of eQVzz/h, for the isotope's tabulated quadrupole moment Q (Stone, IAEA, INDC(NDS)-0833, 2021). A site's number counts its element's sites in the structure's order.", "Spin–orbit coupling is left out, which can move the gradients at and beside Ta. In our tests it moved some heavy elements' by next to nothing, and Bi's in Bi₂Se₃ by over half.", "The gradients are those of the magnetic state, whose order, uneven filling of the orbitals or slight distortion can give a site a gradient or an asymmetry that the structure's symmetry forbids. Where it makes a site's atoms differ, the largest is given. An NQR line leaves out the hyperfine field of that order, which would split it.", "The remaining notes are on the crystal's structure and ground state.", "r²SCAN puts the magnetic metals Cr, Fe and Co too low in energy beside many of their compounds, so one that has been made can seem unstable, most of all where that element is among its competing phases.", "r²SCAN can give a metal moments that are too large, or that the real one lacks, and can choose the wrong order."], "caution": "Some of these results are doubtful; see the notes after them.", "values": {"sites": {"Ta": {"Vzz_1e21_V_per_m2": 3.09, "asymmetry": 0.08, "isotope": "181Ta", "quadrupole_coupling_size_MHz": 237, "highest_NQR_line_MHz": 50.8}, "Co": {"Vzz_1e21_V_per_m2": -2.93, "asymmetry": 0.74, "Vzz_axis": "at 76° to its shortest bond (to Ta)", "isotope": "59Co", "quadrupole_coupling_size_MHz": 29.8, "highest_NQR_line_MHz": 6.01}, "Ni1": {"Vzz_1e21_V_per_m2": -3.35, "asymmetry": 0.24, "isotope": "61Ni", "quadrupole_coupling_size_MHz": 13.1, "highest_NQR_line_MHz": 6.62}, "Ni2": {"Vzz_1e21_V_per_m2": -1.27, "asymmetry": 0.4, "isotope": "61Ni", "quadrupole_coupling_size_MHz": 4.96, "highest_NQR_line_MHz": 2.54}, "Ni3": {"Vzz_1e21_V_per_m2": 1.81, "asymmetry": 0.15, "isotope": "61Ni", "quadrupole_coupling_size_MHz": 7.08, "highest_NQR_line_MHz": 3.56}}}, "structure": {"cell": {"a": 10.952, "b": 3.547, "c": 5.843, "beta": 109.1}, "sites": [["Ta", "4i", 0.439, 0, 0.6833], ["Co", "2a", 0, 0, 0], ["Ni", "4i", 0.1097, 0, 0.671], ["Ni", "4i", 0.2258, 0, 0.3283], ["Ni", "4i", 0.3289, 0, 0.9981]], "relaxed_in": "r²SCAN", "starting_structure": "a calculated one from the Alexandria database"}, "ground_state": {"method": "r²SCAN", "program": "our DFT code", "energy_above_hull_meV_per_atom": 132, "magnetic_order": "antiferromagnetic"}, "notes_on_the_results": {"notes": ["By Löwdin's projections, Co's d orbitals hold 7.91 electrons, and dxy + dx²−y² − (dxz + dyz)/2 − dz² is −0.03, with z along the axis of Vzz. These counts move charge from anions to cations, so they compare only between sites with like neighbours, and to about 0.03 electron. A positive imbalance makes Vzz more positive, but uneven p orbitals, which aren't counted, often outweigh it.", "The gradient at Ni1, Ni2 and Ni3 is less sure than the known error says. In our repeats of gradients over 0.3 × 10²¹ V/m² that passed our other checks, our DFT code's and VASP's sizes differed by over a quarter at 17 of 48 sites of Ni and 12 of 44 of Ir, against 4% of all others.", "At Ta, Ni1, Ni2 and Ni3, a coarser mesh of k-points may change the gradient by up to a quarter, or by 0.04 × 10²¹ V/m² where it is small."]}, "run_times": {"this_property": ["Our DFT code, r²SCAN single point with electric field gradients, 2 runs (18 atoms, spin-polarised): 4.0 min (540 k-points) and 8.8 min (900 k-points) on 16 vCPUs (Intel Xeon).", "Our DFT code, r²SCAN single point (18 atoms, 450 k-points, spin-polarised): 8.5 min on 16 vCPUs (Intel Xeon).", "Together these used 5.7 vCPU-hours."]}}